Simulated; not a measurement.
{"formula": "Ba6Hf5S16", "space_group": "I4/mmm", "property": "electric field gradients and quadrupole couplings", "method": {"name": "r²SCAN+rVV10", "program": "dft", "known_error": "In our tests on 74 crystals, 83 quadrupole couplings of various elements lay typically 10% from the measured ones, and within 25% four times in five, though small ones can be far off."}, "notes": ["The gradients are for atoms at rest. Vzz is the tensor's principal value of largest size. A coupling is the size of eQVzz/h, for the isotope's tabulated quadrupole moment Q (Stone, IAEA, INDC(NDS)-0833, 2021). A site's number counts its element's sites in the structure's order.", "Spin–orbit coupling is left out, which can move the gradients at and beside Hf. In our tests it moved some heavy elements' by next to nothing, and Bi's in Bi₂Se₃ by over half."], "caution": "Some of these results are doubtful; see the notes after them.", "values": {"sites": {"Ba1": {"Vzz_1e21_V_per_m2": -5.39, "asymmetry": 0.0, "isotope": "137Ba", "quadrupole_coupling_size_MHz": 30.8, "highest_NQR_line_MHz": 15.4}, "Ba2": {"Vzz_1e21_V_per_m2": 1.01, "asymmetry": 0.0, "isotope": "137Ba", "quadrupole_coupling_size_MHz": 5.76, "highest_NQR_line_MHz": 2.88}, "Ba3": {"Vzz_1e21_V_per_m2": 0.39, "asymmetry": 0.0, "isotope": "137Ba", "quadrupole_coupling_size_MHz": 2.25, "highest_NQR_line_MHz": 1.12}, "Hf1": {"Vzz_1e21_V_per_m2": -0.036, "asymmetry": 0.0, "isotope": "177Hf", "quadrupole_coupling_size_MHz": 2.96, "highest_NQR_line_MHz": 0.634}, "Hf2": {"Vzz_1e21_V_per_m2": -0.65, "asymmetry": 0.0, "isotope": "177Hf", "quadrupole_coupling_size_MHz": 53.1, "highest_NQR_line_MHz": 11.4}, "Hf3": {"Vzz_1e21_V_per_m2": -3.54, "asymmetry": 0.0, "isotope": "177Hf", "quadrupole_coupling_size_MHz": 289, "highest_NQR_line_MHz": 61.9}, "S1": {"Vzz_1e21_V_per_m2": 1.09, "asymmetry": 0.27, "Vzz_axis": "at right angles to c (towards a neighbouring Hf)", "isotope": "33S", "quadrupole_coupling_size_MHz": 1.84, "highest_NQR_line_MHz": 0.929}, "S2": {"Vzz_1e21_V_per_m2": 1.37, "asymmetry": 0.0, "Vzz_axis": "along c (towards a neighbouring Hf)", "isotope": "33S", "quadrupole_coupling_size_MHz": 2.29, "highest_NQR_line_MHz": 1.15}, "S3": {"Vzz_1e21_V_per_m2": 1.44, "asymmetry": 0.0, "Vzz_axis": "along c (towards a neighbouring Hf)", "isotope": "33S", "quadrupole_coupling_size_MHz": 2.42, "highest_NQR_line_MHz": 1.21}, "S4": {"Vzz_1e21_V_per_m2": -1.34, "asymmetry": 0.0, "Vzz_axis": "along c (towards a neighbouring Hf)", "isotope": "33S", "quadrupole_coupling_size_MHz": 2.25, "highest_NQR_line_MHz": 1.13}, "S5": {"Vzz_1e21_V_per_m2": 1.12, "asymmetry": 0.52, "Vzz_axis": "at right angles to c (towards a neighbouring Hf)", "isotope": "33S", "quadrupole_coupling_size_MHz": 1.87, "highest_NQR_line_MHz": 0.977}, "S6": {"Vzz_1e21_V_per_m2": 1.46, "asymmetry": 0.87, "Vzz_axis": "at right angles to c (towards a neighbouring Hf)", "isotope": "33S", "quadrupole_coupling_size_MHz": 2.45, "highest_NQR_line_MHz": 1.37}}}, "structure": {"cell": {"a": 4.968, "c": 55.343}, "sites": [["Ba", "4e", 0, 0, 0.2821], ["Ba", "4e", 0, 0, 0.3672], ["Ba", "4e", 0, 0, 0.4555], ["Hf", "2a", 0, 0, 0], ["Hf", "4e", 0, 0, 0.0903], ["Hf", "4e", 0, 0, 0.1813], ["S", "4c", 0, 0.5, 0], ["S", "4e", 0, 0, 0.045], ["S", "4e", 0, 0, 0.135], ["S", "4e", 0, 0, 0.2261], ["S", "8g", 0, 0.5, 0.0897], ["S", "8g", 0, 0.5, 0.1788]], "relaxed_in": "r²SCAN+rVV10", "starting_structure": "a calculated one from the Materials Project"}, "ground_state": {"method": "r²SCAN+rVV10", "program": "dft", "energy_above_hull_meV_per_atom": 17, "magnetic_order": "none"}, "notes_on_the_results": {"notes": ["By Löwdin's projections, S2's p orbital along the axis of Vzz holds 1.54 electrons, and the two across it 1.61 each on average; S3's p orbital along the axis of Vzz holds 1.55 electrons, and the two across it 1.62 each on average; S6's p orbital along the axis of Vzz holds 1.54 electrons, and the two across it 1.61 each on average. These counts move charge from anions to cations, so they compare only between sites with like neighbours, and to about 0.03 electron. In our tests an imbalance of under 0.2 electron followed the gradient poorly.", "Where the asymmetry is near 1, Vzz's sign and axis say little.", "The remaining notes are on the crystal's structure and ground state.", "At its size, the gap in r²SCAN+rVV10 is typically 20 to 40% too narrow, by our tests, and can be under half the real one."]}, "run_times": {"this_property": ["r²SCAN+rVV10 single point with electric field gradients (27 atoms, 81 k-points): 22 s on 16 vCPUs (AMD EPYC).", "r²SCAN+rVV10 single point (27 atoms, 81 k-points): 34 s on 16 vCPUs (AMD EPYC).", "Together these used 15 vCPU-minutes."]}}